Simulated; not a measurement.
{"material": "amorphous SiO₂/largely crystalline HfO₂ with an oxide layer of 50% Al and 50% Eu", "family": "dipole layers between amorphous silica and largely crystalline hafnia", "design": {"dopant": "Eu", "codopant": "Al", "share": 50}, "added_cations_1e14_per_cm2": {"Al": 3.63, "Eu": 3.63}, "method": "Learned potentials made this structure. NEP89 quenched the two films, and PET-MAD relaxed them, and then, with every mass set to 25 u, melted the middle of the stack at 5000 K, held it at 3200 K for 4.5 ps, cooled it to 1400 K in 9 ps and then to 100 K, and relaxed it. r²SCAN in VASP at 420 eV (PAW, Γ point, dipole correction) then relaxed it for up to 12 steps, towards 0.12 eV/Å. Atoms tagged 0 stayed where the potentials put them, and those tagged 2 moved as one body. A threshold shift is the vacuum step of a blank, which is the same stack with a layer of HfO₂, less this stack's. The learned potential is poor for open 4f shells, so it melted Y in place of Eu, and only the DFT relaxation tells the two apart. There Eu is trivalent, with its 4f electrons held in the core, so their levels are left out of the gap. Our DFT code has no PAW file of Eu, Gd or Yb with 4f in the core, so VASP calculated these cells. The undoped ones are our DFT code's.", "check_against_measurements": "This method missed its check: for six elements, differences between mean shifts were 0.32 V off, where 0.25 was allowed and predicting no change gives 0.44. That supports a large change's direction, and not its size. The other quantities are unchecked. Measured with Al alone, in other stacks: +40 mV for each 10¹⁴/cm² (Suarez-Segovia et al., IEEE Electron Device Letters), and +0.12 V for 0.56 nm of its oxide (Zheng et al., IEEE Transactions on Electron Devices, 2022). No measured shift was compared for Eu.", "limits": "There is no silicon channel, gate metal or fixed charge, and the layer was put at the interface by hand. The potentials have no explicit long-range electrostatics. PET-MAD's energies favour large dipoles more than r²SCAN's do, so it probably exaggerates differences between layers. The slab's free faces can set its gap. The melt's height is fixed by an assumed volume for each oxide, which the added thickness mostly repeats.", "note": "This is one small glass. Its step scatters from glass to glass by 0.6 to 1.2 V, depending on the layer, so only the mean of many is a prediction. A state's shares are of its weight inside VASP's PAW spheres, and another division would give other shares.", "zero_of_the_shifts": "The blank only adds HfO₂ to HfO₂, which should shift nothing, yet its vacuum step lies 0.26 ± 0.05 V from that of the stack with no layer, for an unknown cause. So the zero of these shifts is unsure by about that much, and those from the blank were mostly more negative than the measured ones. This layer's mean shift is negative from the blank and positive from the stack with no layer, so the calculation doesn't show which way it moves a threshold.", "threshold_shift_of_all_cells_V": {"mean": -0.202, "standard_error": 0.072, "cells": 128, "mean_from_the_stack_with_no_layer": 0.062}, "r2SCAN": {"vacuum_step_hafnia_less_silica_eV": -1.198, "slab_gap_eV": 4.316, "highest_filled_state_shares": {"Si": 0.01, "O": 0.94, "Hf": 0.0, "Eu": 0.05, "Al": 0.0}, "lowest_empty_state_shares": {"Si": 0.0, "O": 0.15, "Hf": 0.85, "Eu": 0.0, "Al": 0.0}, "threshold_shift_V": -0.944, "largest_force_left_eV_per_angstrom": 0.098, "dopants": {"Al": {"effective_coordination_number": 4.1, "oxygen_bond_angstrom": 1.785, "share_of_its_oxygens_on_Si": 0.31, "share_of_its_oxygens_on_Hf": 0.62}, "Eu": {"effective_coordination_number": 5.41, "oxygen_bond_angstrom": 2.308, "share_of_its_oxygens_on_Si": 0.42, "share_of_its_oxygens_on_Hf": 0.47}}, "Si_O_Si_bridges": 43, "oxygens_on_one_Si": 10, "O_O_bonds": 0}, "structure_from_the_learned_potentials": {"cell_angstrom": [10.5, 10.5, 29.0], "elements": "Si Si O O O Si O Si Si O O Si O O Si O O O O O O Si O O Si Si Si Si O O O Si O O O O Si O Si O O O O O Si O O O Si O O Si O Si O O Si O O O Si O Si O O O O O Si O Si O Hf O Hf O O O O O O O O O Hf Hf Hf Hf O O O O O O O Hf Hf Hf O O O O O Hf Hf O O O O Hf O Hf O O O Hf O Hf Hf O Hf O O Hf O O O O Hf Hf Hf O Hf O O O O O Hf O Hf O O O Eu Al O Al O O O O O Eu O O Al O O O Eu Al O Eu", "tags": "11010011101110000100101101000010011000100000001101111100010111110011101111111111112121212122211211222122222122221212212212121221212111212111122211111111111111111111", "positions_angstrom": [[9.419, 6.895, 11.777], [5.769, 7.551, 9.552], [6.332, 1.3, 5.225], [2.806, 5.628, 12.731], [5.314, 8.679, 8.432], [4.929, 1.329, 6.078], [5.355, 1.274, 11.709], [7.986, 4.505, 10.513], [1.572, 0.905, 12.8], [9.841, 3.925, 6.952], [6.516, 4.703, 11.232], [6.644, 0.582, 12.428], [1.206, 3.909, 11.488], [1.359, 10.039, 5.471], [8.41, 9.022, 7.419], [3.289, 8.158, 5.652], [5.456, 6.79, 6.448], [8.83, 5.866, 10.646], [3.045, 9.826, 7.664], [9.927, 9.384, 6.99], [4.54, 6.634, 10.052], [8.284, 3.799, 7.413], [2.958, 2.23, 10.403], [9.705, 2.89, 13.842], [10.483, 0.13, 6.116], [1.53, 9.08, 14.81], [7.74, 1.018, 5.999], [6.879, 6.454, 7.142], [4.402, 2.863, 6.158], [0.426, 1.409, 6.987], [0.75, 1.385, 11.435], [3.821, 6.833, 6.431], [3.861, 0.31, 5.388], [4.961, 3.609, 13.222], [8.548, 6.945, 13.094], [8.003, 7.577, 6.814], [0.567, 2.962, 7.378], [3.082, 6.84, 7.909], [1.318, 2.624, 10.479], [7.867, 2.301, 6.986], [8.279, 9.181, 9.011], [9.19, 0.723, 5.245], [6.716, 6.516, 8.762], [3.444, 5.372, 5.804], [4.472, 10.071, 8.438], [1.948, 3.514, 6.804], [7.439, 1.776, 13.243], [4.165, 10.412, 9.953], [2.856, 9.693, 6.034], [2.302, 7.976, 13.995], [8.668, 3.31, 11.399], [3.475, 5.84, 9.102], [6.609, 8.203, 10.779], [8.44, 3.053, 12.96], [8.104, 3.951, 9.005], [0.556, 2.949, 8.996], [3.469, 4.04, 6.754], [0.969, 10.266, 13.801], [7.447, 10.14, 6.781], [6.437, 10.099, 13.693], [5.988, 4.74, 12.796], [3.004, 0.35, 12.258], [1.681, 5.477, 11.57], [0.477, 6.477, 11.927], [3.98, 4.497, 8.259], [5.157, 0.792, 7.612], [2.207, 5.661, 10.047], [7.64, 10.494, 11.287], [3.874, 1.022, 11.076], [7.414, 4.981, 6.718], [8.0, 9.089, 10.576], [9.327, 8.414, 11.168], [7.687, 6.43, 19.706], [4.784, 8.015, 14.9], [7.501, 1.294, 19.703], [0.745, 4.868, 18.397], [0.375, 9.876, 18.516], [6.604, 7.245, 18.09], [7.709, 8.592, 16.298], [0.279, 2.175, 17.909], [4.031, 5.316, 18.179], [9.425, 2.277, 20.061], [2.38, 9.53, 23.767], [5.906, 8.064, 20.156], [2.378, 2.846, 22.241], [2.36, 5.258, 17.074], [5.878, 8.095, 22.247], [9.406, 9.455, 17.026], [4.128, 6.692, 21.761], [5.904, 2.697, 20.111], [9.38, 9.526, 23.772], [7.628, 9.214, 21.954], [2.378, 1.47, 23.714], [9.278, 7.802, 20.218], [4.459, 2.565, 17.961], [4.13, 0.181, 23.338], [2.18, 8.952, 18.191], [9.443, 3.774, 18.344], [2.379, 6.72, 23.716], [0.628, 9.214, 21.951], [0.631, 6.693, 21.76], [7.604, 2.563, 18.229], [0.628, 3.964, 21.948], [5.878, 2.847, 22.241], [7.63, 0.18, 23.34], [2.376, 4.279, 23.768], [7.627, 6.694, 21.76], [3.283, 5.727, 15.348], [4.127, 1.443, 21.757], [7.629, 5.43, 23.34], [0.631, 1.442, 21.756], [9.379, 2.846, 22.241], [5.902, 5.363, 19.854], [5.88, 4.275, 23.77], [8.043, 10.158, 18.594], [4.128, 5.43, 23.342], [7.63, 1.442, 21.757], [6.266, 9.23, 18.26], [0.629, 5.43, 23.339], [9.379, 6.717, 23.714], [0.828, 1.272, 19.543], [4.129, 3.964, 21.953], [2.412, 7.736, 19.954], [9.379, 8.096, 22.245], [8.994, 0.654, 16.036], [4.132, 9.216, 21.95], [9.379, 1.466, 23.71], [9.318, 5.211, 19.895], [2.38, 8.097, 22.244], [4.106, 1.569, 19.59], [0.63, 0.181, 23.337], [4.216, 8.415, 17.905], [4.438, 6.782, 19.558], [9.379, 7.242, 17.853], [5.878, 9.524, 23.775], [2.682, 0.176, 19.187], [9.379, 4.277, 23.768], [2.329, 2.545, 20.108], [5.928, 3.872, 18.225], [7.729, 5.104, 17.942], [0.264, 6.637, 19.377], [5.88, 1.464, 23.708], [7.629, 3.964, 21.951], [5.876, 6.715, 23.716], [0.232, 2.264, 15.6], [3.689, 6.84, 14.018], [5.693, 0.211, 19.521], [7.745, 4.386, 15.522], [7.472, 6.092, 15.483], [1.582, 7.113, 17.648], [1.916, 3.629, 16.051], [2.611, 9.596, 16.08], [7.476, 4.275, 13.619], [6.901, 7.802, 14.153], [9.271, 3.84, 16.286], [5.544, 10.267, 16.615], [7.906, 6.829, 16.959], [5.441, 6.204, 13.268], [6.439, 3.338, 16.096], [0.252, 8.784, 15.748], [6.944, 1.159, 15.548], [4.318, 9.087, 16.131], [1.819, 2.111, 13.831], [3.05, 3.861, 14.117]]}, "structure_after_r2SCAN": {"cell_angstrom": [10.5, 10.5, 29.0], "elements": "Si Si O O O Si O Si Si O O Si O O Si O O O O O O Si O O Si Si Si Si O O O Si O O O O Si O Si O O O O O Si O O O Si O O Si O Si O O Si O O O Si O Si O O O O O Si O Si O Hf O Hf O O O O O O O O O Hf Hf Hf Hf O O O O O O O Hf Hf Hf O O O O O Hf Hf O O O O Hf O Hf O O O Hf O Hf Hf O Hf O O Hf O O O O Hf Hf Hf O Hf O O O O O Hf O Hf O O O Eu Al O Al O O O O O Eu O O Al O O O Eu Al O Eu", "tags": "11010011101110000100101101000010011000100000001101111100010111110011101111111111112121212122211211222122222122221212212212121221212111212111122211111111111111111111", "positions_angstrom": [[9.266, 6.876, 11.779], [5.734, 7.533, 9.546], [6.332, 1.3, 5.225], [2.662, 5.688, 12.581], [5.314, 8.679, 8.432], [4.929, 1.329, 6.078], [5.218, 1.242, 11.752], [7.821, 4.506, 10.484], [1.384, 0.735, 12.694], [9.841, 3.925, 6.952], [6.314, 4.659, 11.119], [6.538, 0.578, 12.428], [1.19, 3.859, 11.499], [1.359, 10.039, 5.471], [8.41, 9.022, 7.419], [3.289, 8.158, 5.652], [5.456, 6.79, 6.448], [8.609, 5.893, 10.652], [3.045, 9.826, 7.664], [9.927, 9.384, 6.99], [4.495, 6.627, 10.045], [8.284, 3.799, 7.413], [2.878, 2.157, 10.421], [9.657, 3.033, 13.666], [10.483, 0.13, 6.116], [1.079, 8.949, 14.673], [7.74, 1.018, 5.999], [6.879, 6.454, 7.142], [4.402, 2.863, 6.158], [0.426, 1.409, 6.987], [0.613, 1.333, 11.35], [3.821, 6.833, 6.431], [3.861, 0.31, 5.388], [4.679, 3.553, 13.03], [8.454, 6.883, 13.127], [8.003, 7.577, 6.814], [0.567, 2.962, 7.378], [3.082, 6.84, 7.909], [1.255, 2.574, 10.467], [7.867, 2.301, 6.986], [8.279, 9.181, 9.011], [9.19, 0.723, 5.245], [6.716, 6.516, 8.762], [3.444, 5.372, 5.804], [4.472, 10.071, 8.438], [1.948, 3.514, 6.804], [7.372, 1.736, 13.255], [4.148, 10.375, 9.952], [2.856, 9.693, 6.034], [1.871, 7.837, 13.898], [8.47, 3.304, 11.365], [3.447, 5.825, 9.09], [6.553, 8.199, 10.783], [8.285, 3.071, 12.933], [8.104, 3.951, 9.005], [0.556, 2.949, 8.996], [3.469, 4.04, 6.754], [0.606, 10.126, 13.606], [7.447, 10.14, 6.781], [6.246, 10.09, 13.656], [5.739, 4.676, 12.669], [2.822, 0.175, 12.161], [1.548, 5.468, 11.444], [0.318, 6.419, 11.769], [3.98, 4.497, 8.259], [5.157, 0.792, 7.612], [2.118, 5.602, 9.94], [7.53, 10.516, 11.26], [3.771, 0.936, 11.089], [7.414, 4.981, 6.718], [7.932, 9.112, 10.569], [9.214, 8.42, 11.225], [7.244, 6.253, 19.517], [4.391, 8.023, 14.687], [7.01, 1.144, 19.492], [0.216, 4.74, 18.117], [-0.056, 9.74, 18.343], [6.081, 7.061, 17.932], [7.226, 8.492, 16.243], [-0.123, 2.062, 17.762], [3.557, 5.171, 18.01], [8.921, 2.143, 19.832], [1.911, 9.373, 23.55], [5.429, 7.942, 19.96], [1.909, 2.689, 22.025], [1.906, 5.175, 16.871], [5.409, 7.938, 22.03], [8.976, 9.293, 16.912], [3.659, 6.534, 21.544], [5.444, 2.556, 19.909], [8.911, 9.369, 23.555], [7.159, 9.056, 21.738], [1.909, 1.313, 23.497], [8.81, 7.632, 20.017], [3.976, 2.421, 17.774], [3.661, 0.023, 23.122], [1.76, 8.811, 18.053], [8.975, 3.583, 18.135], [1.91, 6.563, 23.5], [0.16, 9.056, 21.734], [0.162, 6.535, 21.543], [7.058, 2.318, 17.931], [0.159, 3.806, 21.732], [5.41, 2.69, 22.025], [7.161, 0.022, 23.123], [1.907, 4.121, 23.551], [7.158, 6.536, 21.544], [2.917, 5.682, 15.225], [3.658, 1.285, 21.541], [7.16, 5.273, 23.123], [0.162, 1.284, 21.539], [8.91, 2.688, 22.024], [5.449, 5.219, 19.678], [5.411, 4.117, 23.554], [7.584, 10.007, 18.441], [3.659, 5.273, 23.126], [7.161, 1.284, 21.54], [5.812, 9.076, 18.062], [0.16, 5.272, 23.122], [8.91, 6.56, 23.498], [0.385, 1.12, 19.365], [3.66, 3.807, 21.737], [1.988, 7.61, 19.774], [8.91, 7.938, 22.029], [8.667, 0.48, 15.945], [3.663, 9.059, 21.733], [8.91, 1.308, 23.493], [8.848, 5.028, 19.689], [1.911, 7.939, 22.028], [3.65, 1.421, 19.398], [0.161, 0.023, 23.121], [3.763, 8.299, 17.688], [4.021, 6.631, 19.359], [8.894, 7.071, 17.695], [5.409, 9.367, 23.559], [2.226, 0.048, 18.998], [8.91, 4.119, 23.552], [1.872, 2.394, 19.919], [5.403, 3.754, 18.027], [7.271, 4.934, 17.737], [-0.216, 6.459, 19.17], [5.411, 1.307, 23.492], [7.16, 3.807, 21.735], [5.407, 6.558, 23.5], [-0.071, 2.039, 15.426], [3.339, 6.806, 13.897], [5.223, 0.076, 19.296], [7.241, 4.33, 15.451], [7.039, 6.026, 15.327], [1.099, 6.996, 17.497], [1.507, 3.562, 15.872], [2.14, 9.501, 15.931], [7.189, 4.201, 13.548], [6.608, 7.78, 13.956], [8.683, 3.505, 16.095], [5.093, 10.187, 16.476], [7.409, 6.726, 16.814], [5.212, 6.14, 13.138], [5.832, 3.399, 15.965], [-0.225, 8.656, 15.565], [6.6, 1.18, 15.628], [3.867, 9.041, 15.945], [1.68, 1.858, 13.797], [2.713, 3.792, 13.911]]}, "run_times": ["melt and quench of 2 cells with the learned potential PET-MAD, 64 runs (164 atoms): 2,429 to 6,359 s each on 4 vCPUs (AMD EPYC, Intel Xeon).", "r²SCAN relaxation in VASP, 128 runs (164 atoms): 1,006 to 4,947 s each on 16 vCPUs (AMD EPYC, Intel Xeon).", "HSE06 single point in VASP, 4 runs (164 atoms): 1,212 to 1,855 s each on 16 vCPUs (AMD EPYC)."]}